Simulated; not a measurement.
{"formula": "Nb2PdSe2S4", "space_group": "C2/m", "property": "surface energy and work function", "of": {"face": "(2 0 -1)", "termination": "S, with Se at 0.42 Å beneath it as cut"}, "method": {"name": "r²SCAN+rVV10 on a slab", "program": "dft", "known_error": "In our r²SCAN tests, work functions were 0.2 eV too low on average and up to 0.7 (37 faces of 16 crystals), and five elements' mean surface energies within 21% of measurement; compounds' are untested."}, "notes": ["The surface stress is rough: in our test on one face of a metal, it went from 0.8 to 1.9 N/m with the mesh and the thickness.", "Layers, chains or molecules can stay where the learned potential left them, with forces under the limit, so the outer atoms' moves are unsure.", "The cut breaks no bond between nearest neighbours.", "The slab is bare and stoichiometric. A learned potential (PET-OMat) chose its cut and starting positions, from which r²SCAN+rVV10 relaxed it. A reconstruction may have been missed, and no other thickness was tried."], "values": {"surface_energy_J_per_m2": 0.2, "cleavage_energy_meV_per_A2": 24.8, "work_function_eV": 5.68, "tensile_surface_stress_averaged_over_directions_N_per_m": 0.1, "outer_atoms_move_out_from_slab_middle_A": {"S": 0.02}}, "structure": {"cell": {"a": 12.132, "b": 3.296, "c": 10.108, "beta": 115.3}, "sites": [["Pd", "2a", 0, 0, 0], ["Nb", "4i", 0.3239, 0, 0.7174], ["Se", "4i", 0.3452, 0, 0.4583], ["S", "4i", 0.0097, 0, 0.2367], ["S", "4i", 0.2125, 0, 0.1229]], "relaxed_in": "r²SCAN+rVV10", "starting_structure": "a calculated one from the Open Quantum Materials Database", "slab": {"atoms": 27, "thickness_A": 17.9, "surface_cell": {"a": 3.3, "b": 9.45, "gamma": 80.0}}}, "ground_state": {"method": "r²SCAN+rVV10", "program": "dft", "energy_above_hull_meV_per_atom": 15, "magnetic_order": "none"}, "run_times": {"this_property": ["The learned potential PET-OMat, first guess at the structure, which DFT may not use (9 atoms): 8 s on 4 vCPUs (Intel Xeon).", "The learned potential PET-OMat, screening and relaxations of candidate slabs, 2 runs (at most 112 atoms): 1.8 min (1 face) and 3.4 min (15 faces) on 16 vCPUs (AMD EPYC).", "r²SCAN+rVV10 relaxation in a fixed cell, 2 runs (cell with vacuum): 23 s (27 atoms, 44 k-points, 4 steps) and 50 s (36 atoms, 22 k-points, 7 steps) on 16 vCPUs (AMD EPYC).", "r²SCAN+rVV10 single point, 4 runs: from 19 s (9 atoms, 1,122 k-points) to 36 s (36 atoms, 51 k-points, cell with vacuum) on 16 vCPUs (AMD EPYC), summing to 1.8 min.", "Together these used 2.2 vCPU-hours.", "These runs were for 2 cuts of its faces together."]}}